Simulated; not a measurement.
{"formula": "NaTl4Br5", "space_group": "Immm", "property": "refractive index and optical absorption", "method": {"name": "r²SCAN+rVV10 by independent particles, moved to HSE06's gap, without excitons, local fields, phonons or spin–orbit coupling", "program": "dft", "known_error": "In our tests on 54 crystals with direct gaps over 1.2 eV, it missed the refractive index measured below the gap by 3% on average, while Abbe numbers were about a quarter too high, and absorption near the edge was often only half the measured."}, "notes": ["If p, d or f levels of Tl form a band edge, spin–orbit coupling mixes them, which can shrink the spread between polarisations.", "The onsets share the error of HSE06's gap. In our tests on ten halides of Tl or Pb, HSE06 without spin–orbit coupling missed the measured gap by 0.3 eV on average, either way.", "In our tests on five halides of Tl or Pb, HSE06's gap with the coupling was 0.4 to 1.0 eV narrower than the measured one.", "Coordinates of k are in the reciprocal axes of the conventional cell.", "The remaining notes are on the crystal's structure and ground state.", "Without spin–orbit coupling, the gap in r²SCAN+rVV10 of a halide of Tl or Pb is typically about 10% too narrow.", "With spin–orbit coupling a gap in r²SCAN+rVV10 is usually too narrow, so it needn't be nearer the real one than the gap without."], "caution": "Some of these results are doubtful; see the notes after them.", "structure": {"cell": {"a": 4.424, "b": 6.481, "c": 23.561}, "sites": [["Na", "2a", 0, 0, 0], ["Tl", "4i", 0, 0, 0.192], ["Tl", "4i", 0, 0, 0.3998], ["Br", "2d", 0.5, 0, 0.5], ["Br", "4j", 0.5, 0, 0.0838], ["Br", "4j", 0.5, 0, 0.2929]], "relaxed_in": "r²SCAN+rVV10", "starting_structure": "a calculated one from the Alexandria database"}, "values": {"refractive_index_at_long_wavelengths": 2.13, "electronic_permittivity": 4.56, "refractive_index_at_589_nm": 2.25, "refractive_index_at_589_nm_by_polarisation": {"along a": 2.2, "along b": 2.27, "along c": 2.27}, "birefringence_at_long_wavelengths": 0.058, "birefringence_at_589_nm": 0.067, "abbe_number": 13, "onset_of_direct_absorption_at_1_per_μm_eV": 3.06, "onset_above_band_gap_eV": 0.32, "onset_of_direct_absorption_at_10_per_μm_eV": 3.77, "direct_absorption_at_589_nm_per_μm": 0, "efficiency_of_an_ideal_solar_cell_0.5_μm_thick_by_direct_absorption_percent": 3.5}, "ground_state": {"method": "r²SCAN+rVV10", "program": "dft", "energy_above_hull_meV_per_atom": 38, "magnetic_order": "none"}, "notes_on_the_results": {"notes": ["Every transition is moved up by 0.43 eV, which makes the least direct gap 3.01 eV, as in HSE06. The band gap in HSE06 is 2.74 eV, and without phonons nothing is absorbed between the two.", "The transition across r²SCAN+rVV10's least direct gap, at the zone-boundary point k = (0.5, 0.5, 0), is allowed: its Kane energy 2|p|²/m is 1.08 eV, as a mean over polarisations (2.4 along a, 0.83 along b and 0.00 along c).", "Some polarisation reaches 1 per μm at 3.02 eV, and at 3.16 eV all of them do, a spread of 0.13 eV. By axis, it is first reached at 3.02 eV along a, 3.16 eV along b and 3.10 eV along c.", "Up to 10 eV, the mean ε₂, smoothed by 0.1 eV, has a peak of 9.4 at 5.7 eV.", "Sunlight (AM1.5G) offers 3.7 mA/cm² above the band gap of 2.74 eV, of which a film 500 nm thick on a mirror, with no reflection at its front, absorbs 1.6 by direct transitions. With only the radiative loss of a perfect absorber with that gap, a film's efficiency would be 3.5%.", "Spin–orbit coupling, which is left out, narrows the least direct gap by 0.23 eV, and may move the onsets by as much."]}, "run_times": {"this_property": ["HSE06 single point with band energies (10 atoms, 25 k-points, bands at 5 k-points): 21 s on 16 vCPUs (Intel Xeon).", "r²SCAN+rVV10 single point with independent-particle optics (10 atoms, 64 k-points, 107 bands, k·p interpolation between the k-points): 2.3 min on 4 vCPUs (Intel Xeon).", "r²SCAN+rVV10 single point with independent-particle optics (10 atoms, 64 k-points, 1 k-point for the optics, 24 empty bands): 62 s on 4 vCPUs (Intel Xeon).", "Together these used 19 vCPU-minutes."]}}